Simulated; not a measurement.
{"formula": "As2Te2S", "space_group": "P-1", "property": "Seebeck coefficient against doping and temperature", "of": {"carriers": "holes"}, "method": {"name": "Boltzmann equation at a constant relaxation time, on HSE06's bands with spin–orbit coupling, as our own script fitted them to its levels and r²SCAN's", "program": "The DFT code and BoltzTraP2 26.3.1", "known_error": "In our tests on 16 doped crystals with gaps under 1 eV in r²SCAN, it missed 66 measured coefficients by 20 μV/K in the median, and nine in ten by under 70."}, "notes": ["BoltzTraP2 interpolated the bands from 506 k-points that symmetry leaves distinct, and misses further points near the edges by about 1 meV.", "Each mass is that of one parabolic band with as many holes and the same conductivity or Seebeck coefficient. Those are of the holes alone, and count the undoped crystal's own among them.", "The values without an axis are for grains of all orientations side by side. In so low a symmetry the axes are the conductivity's principal ones, which are found anew at each doping and temperature.", "While one sign of carrier conducts, the coefficient depends on how the relaxation time changes with energy, and not on its length. The second set of values has scattering in proportion to the density of states, which in doped crystals missed measurements by more, nearly always falling short, and sometimes had the wrong sign.", "The highest power factor is sought among the dopings of 10¹⁷ to 10²¹ per cm³ that give the coefficient the carriers' own sign, and leave the Fermi level within 0.5 eV of the gap.", "Doping only moves the Fermi level in the static crystal's bands, which is crude at 10²¹ per cm³. Phonon drag and polarons are left out, and whether the crystal can be so doped or so heated isn't calculated."], "caution": "Some of these results are doubtful; see the notes after them.", "structure": {"cell": {"a": 6.094, "b": 6.685, "c": 7.64, "alpha": 80.08, "beta": 79.14, "gamma": 77.26}, "sites": [["As", "2i", 0.0673, 0.2429, 0.2349], ["As", "2i", 0.3547, 0.7342, 0.1245], ["Te", "2i", 0.2194, 0.2193, 0.8892], ["Te", "2i", 0.399, 0.3708, 0.3314], ["S", "2i", 0.2, 0.9068, 0.361]], "relaxed_in": "r²SCAN+rVV10", "starting_structure": "a calculated one from the Alexandria database"}, "values": {"net_doping_per_cm3": [1e+18, 1e+19, 1e+20, 1e+21], "seebeck_coefficient_microvolt_per_K": {"300 K": [496, 300, 122, 32], "600 K": [571, 389, 200, 66], "900 K": [-119, 388, 254, 99]}, "seebeck_coefficient_with_scattering_by_density_of_states_microvolt_per_K": {"300 K": [454, 256, 75, 0], "600 K": [509, 329, 139, 7], "900 K": [-174, 313, 185, 27]}, "seebeck_coefficient_by_axis_microvolt_per_K": {"best conducting": {"300 K": [487, 290, 113, 37], "600 K": [564, 374, 189, 70], "900 K": [-285, 379, 249, 98]}, "second": {"300 K": [522, 325, 143, 20], "600 K": [584, 414, 218, 52], "900 K": [323, 393, 257, 89]}, "third": {"300 K": [492, 294, 114, 37], "600 K": [571, 387, 201, 91], "900 K": [75, 425, 273, 141]}}, "conductivity_over_relaxation_time_1e18_per_ohm_m_s": {"300 K": [0.038, 0.38, 3.6, 21], "600 K": [0.033, 0.32, 3.0, 19], "900 K": [0.12, 0.28, 2.5, 17]}, "conductivity_over_relaxation_time_by_axis_1e18_per_ohm_m_s": {"best conducting": {"300 K": [0.073, 0.72, 6.4, 37], "600 K": [0.057, 0.56, 5.1, 34], "900 K": [0.25, 0.46, 4.1, 29]}, "second": {"300 K": [0.03, 0.31, 3.3, 19], "600 K": [0.033, 0.32, 3.2, 18], "900 K": [0.083, 0.31, 2.7, 17]}, "third": {"300 K": [0.011, 0.11, 0.97, 5.6], "600 K": [0.009, 0.088, 0.82, 5.6], "900 K": [0.026, 0.078, 0.71, 5.6]}}, "undoped_seebeck_coefficient_microvolt_per_K": {"600 K": -350, "900 K": -285}, "undoped_seebeck_coefficient_with_scattering_by_density_of_states_microvolt_per_K": {"600 K": -379, "900 K": -308}, "undoped_seebeck_coefficient_by_axis_microvolt_per_K": {"best conducting": {"600 K": -550, "900 K": -413}, "second": {"600 K": 273, "900 K": 205}, "third": {"600 K": -200, "900 K": -99}}, "undoped_conductivity_over_relaxation_time_1e18_per_ohm_m_s": {"600 K": 0.0069, "900 K": 0.14}, "undoped_conductivity_over_relaxation_time_by_axis_1e18_per_ohm_m_s": {"best conducting": {"600 K": 0.015, "900 K": 0.31}, "second": {"600 K": 0.0043, "900 K": 0.07}, "third": {"600 K": 0.0016, "900 K": 0.027}}, "undoped_carriers_of_each_sign_per_cm3": {"600 K": 6.1e+16, "900 K": 1.4e+18}, "fermi_level_below_the_valence_band_top_eV": {"300 K": [-0.09, -0.03, 0.06, 0.26], "600 K": [-0.23, -0.11, 0.02, 0.24], "900 K": [-0.36, -0.23, -0.04, 0.22]}, "conductivity_mass_in_electron_masses": {"300 K": [0.74, 0.74, 0.79, 1.4], "600 K": [0.87, 0.87, 0.93, 1.5], "900 K": [1.1, 1.1, 1.1, 1.6]}, "seebeck_mass_in_electron_masses": {"300 K": [1.0, 1.0, 0.99, 1.1], "600 K": [1.0, 1.0, 1.0, 1.1], "900 K": [1.1, 1.1, 1.1, 1.2]}, "highest_power_factor_over_relaxation_time_1e10_W_per_m_K2_s": {"300 K": 5.4, "600 K": 13, "900 K": 20}, "doping_at_that_power_factor_per_cm3": {"300 K": 7e+19, "600 K": 2e+20, "900 K": 4e+20}, "seebeck_coefficient_at_that_power_factor_microvolt_per_K": {"300 K": 142, "600 K": 156, "900 K": 161}, "gap_of_these_bands_eV": 0.74}, "ground_state": {"method": "r²SCAN+rVV10", "program": "dft", "energy_above_hull_meV_per_atom": 59, "magnetic_order": "none"}, "notes_on_the_results": {"notes": ["The bands are r²SCAN's, corrected by a fit to HSE06's own levels at 40 k-points. Near the edges the fit misses a point that is left out of it by about 7 meV, on average.", "The bands have a gap of 0.74 eV, against a gap of 0.44 eV in r²SCAN with spin–orbit coupling. HSE06 was made self-consistent on a thin k-mesh, which can widen a narrow gap by about 0.05 eV.", "Within 0.3 eV of their top, the valence bands have maxima at the zone-boundary point k = (0.5, 0, 0) (one valley). Here k is in the reciprocal axes of the conventional cell. Valleys with a barrier of under 15 meV between them count as one.", "The undoped crystal's own electrons and holes change the coefficient by 10 μV/K or more up to 10¹⁸ per cm³ at 600 K and up to 10¹⁹ at 900 K, and the second set's often at heavier doping and lower temperature too. Those values, of which some even have their sign reversed, hang on the gap, and on giving electrons and holes the same relaxation time.", "The undoped values hang on the gap, and the coefficient above all on the assumption that electrons and holes have the same relaxation time. At 600 K they hold only for a perfect crystal, since a real one's defects can outnumber so few carriers. At 300 K the gap is too wide for the sums to give them.", "The remaining notes are on the crystal's structure and ground state.", "The crystal's relaxation moved far from the starting structure.", "Another structure of this formula, one built by analogy with a form of Bi₂Te₂S, in space group R-3m, whose strongest bonds, judged by their lengths, form layers, lies 28 meV per atom below the crystal.", "In r²SCAN+rVV10, a gap as narrow as this crystal's is often half the real one, or less."]}, "run_times": {"this_property": ["r²SCAN single point (10 atoms, 36 k-points): 9 s on 4 vCPUs (AMD EPYC).", "r²SCAN single point (10 atoms, 144 k-points): 13 s on 16 vCPUs (AMD EPYC).", "r²SCAN single point with band energies, 2 runs (10 atoms, 80 k-points): 10 s (bands at 52 k-points) and 11 s (bands at 240 k-points) on 16 vCPUs (AMD EPYC).", "r²SCAN single point with band energies (10 atoms, 80 k-points, bands at 15 k-points): 17 s on 4 vCPUs (AMD EPYC).", "r²SCAN+SOC single point with band energies, 9 runs (10 atoms, 72 k-points): from 22 s (bands at 4 k-points) to 53 s (bands at 90 k-points) on 16 vCPUs (AMD EPYC), summing to 5.8 min.", "Gaussian-process model of a hybrid's correction to the bands, 3 runs: 1 to 2 s each on 4 vCPUs (AMD EPYC), summing to 4 s.", "HSE06+SOC single point with band energies, 2 runs (10 atoms, 18 k-points, light settings): 96 s (bands at 12 k-points) and 2.6 min (bands at 18 k-points) on 16 vCPUs (AMD EPYC).", "BoltzTraP2, band interpolation and Boltzmann transport (10 atoms, 7 bands, 506 irreducible k-points): 5 s on 4 vCPUs (AMD EPYC).", "BoltzTraP2, band interpolation and search for valleys (10 atoms, 7 bands, 506 irreducible k-points): 4 s on 4 vCPUs (AMD EPYC).", "Together these used 2.9 vCPU-hours."]}}